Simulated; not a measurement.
{"formula": "C4H6FKN2O6S", "space_group": "P-1", "property": "electronic permittivity and Born charges", "method": {"name": "HSE06 perturbation theory, with the ions held, on the structure from r²SCAN+rVV10", "program": "dft", "known_error": "In our tests of HSE06 on 19 crystals without moments, the electronic permittivity was typically 2% from the measured one, and at worst 35% too low, but no tested crystal was molecular or hydrogen-bonded."}, "notes": ["The indices and the reflectance, at normal incidence, hold well below the gap and above the vibrations, and the polarisability is by Clausius and Mossotti's relation. A single permittivity is a mean over directions, and the single index and the reflectance follow from the mean electronic permittivity. The principal indices are listed lowest first, and the birefringence is their spread.", "Tensors have x along a and y in the plane of a and b, and a Born tensor is that of the atom at its site's listed position, with a row for each direction of the field. An element's sites are numbered in the structure's order.", "The structure's stability wasn't tested in HSE06.", "The remaining notes are on the crystal's structure and ground state.", "The gap in r²SCAN+rVV10 is typically 20 to 30% too narrow, by our tests."], "structure": {"cell": {"a": 6.538, "b": 8.307, "c": 8.831, "alpha": 70.78, "beta": 74.01, "gamma": 71.89}, "sites": [["K", "2i", 0.1731, 0.152, 0.4166], ["C", "2i", 0.3077, 0.2964, 0.903], ["C", "2i", 0.3754, 0.7169, 0.3336], ["C", "2i", 0.4779, 0.5452, 0.7688], ["C", "2i", 0.4817, 0.8176, 0.1688], ["O", "2i", 0.0485, 0.4835, 0.1934], ["O", "2i", 0.034, 0.7963, 0.116], ["O", "2i", 0.0709, 0.9323, 0.7344], ["O", "2i", 0.1856, 0.3344, 0.6261], ["O", "2i", 0.272, 0.7861, 0.4427], ["O", "2i", 0.4846, 0.6966, 0.7514], ["N", "2i", 0.3552, 0.4552, 0.8985], ["N", "2i", 0.3968, 0.5447, 0.3469], ["H", "2i", 0.0427, 0.0096, 0.8038], ["H", "2i", 0.2082, 0.848, 0.7556], ["H", "2i", 0.2452, 0.231, 1.029], ["H", "2i", 0.2571, 0.5182, 0.9835], ["H", "2i", 0.313, 0.4743, 0.4512], ["H", "2i", 0.365, 0.8585, 0.0871], ["S", "2i", 0.0824, 0.3416, 0.7947], ["F", "2i", 0.4832, 0.0337, 0.8145]], "relaxed_in": "r²SCAN+rVV10", "starting_structure": "a measured one from the Crystallography Open Database"}, "values": {"electronic_permittivity": 2.4, "refractive_index": 1.55, "principal_refractive_indices": [1.475, 1.577, 1.597], "birefringence": 0.121, "reflectance_below_the_gap": 0.047, "electronic_polarisability_Å3_per_formula_unit": 16.1, "electronic_permittivity_tensor": [[2.34, 0.06, -0.14], [0.06, 2.52, 0.07], [-0.14, 0.07, 2.35]], "born_charges_e": [{"site": "K", "mean": 1.29, "tensor": [[1.19, 0.06, -0.02], [0.08, 1.42, -0.04], [-0.05, 0.1, 1.25]]}, {"site": "C1", "mean": 0.24, "tensor": [[0.4, 0.41, 0.1], [0.24, 0.32, -0.02], [0.17, -0.03, 0.01]]}, {"site": "C2", "mean": 1.4, "tensor": [[0.69, -0.05, -0.32], [0.15, 2.24, 0.41], [-0.22, 0.54, 1.25]]}, {"site": "C3", "mean": 1.95, "tensor": [[1.34, 0.5, -1.1], [0.41, 2.59, 0.29], [-0.75, 0.22, 1.94]]}, {"site": "C4", "mean": 0.55, "tensor": [[0.38, 0.11, -0.04], [0.38, 1.21, 0.12], [-0.08, -0.09, 0.06]]}, {"site": "O1", "mean": -1.31, "tensor": [[-1.24, 0.57, 0.06], [0.3, -1.65, -0.14], [0.19, -0.24, -1.03]]}, {"site": "O2", "mean": -1.4, "tensor": [[-1.7, -0.63, 0.38], [-0.53, -1.45, 0.24], [0.3, 0.18, -1.04]]}, {"site": "O3", "mean": -1.05, "tensor": [[-0.84, -0.03, 0.05], [0.14, -1.42, -0.03], [0.11, -0.02, -0.9]]}, {"site": "O4", "mean": -1.38, "tensor": [[-1.14, -0.02, 0.13], [-0.07, -0.85, -0.18], [0.28, -0.26, -2.16]]}, {"site": "O5", "mean": -1.12, "tensor": [[-0.67, 0.17, 0.32], [0.23, -1.45, -0.67], [0.25, -0.45, -1.25]]}, {"site": "O6", "mean": -1.35, "tensor": [[-1.06, -0.48, 0.24], [-0.27, -2.15, 0.08], [0.15, 0.09, -0.84]]}, {"site": "N1", "mean": -1.04, "tensor": [[-1.08, -0.37, 0.68], [-0.25, -0.8, 0.1], [0.31, 0.07, -1.25]]}, {"site": "N2", "mean": -1.24, "tensor": [[-0.61, 0.1, 0.37], [-0.15, -1.96, -0.26], [0.24, -0.57, -1.14]]}, {"site": "H1", "mean": 0.56, "tensor": [[0.34, 0.22, 0.01], [0.08, 0.98, 0.17], [-0.04, 0.04, 0.37]]}, {"site": "H2", "mean": 0.55, "tensor": [[0.47, -0.21, -0.04], [-0.42, 0.82, 0], [-0.02, 0.01, 0.36]]}, {"site": "H3", "mean": 0.08, "tensor": [[0.03, -0.01, 0], [-0.02, 0.15, 0.02], [-0.05, -0.02, 0.07]]}, {"site": "H4", "mean": 0.49, "tensor": [[0.41, -0.19, -0.17], [-0.17, 0.27, 0.37], [-0.12, 0.26, 0.77]]}, {"site": "H5", "mean": 0.57, "tensor": [[0.51, 0.11, -0.26], [0.08, 0.18, -0.26], [-0.31, -0.35, 1.02]]}, {"site": "H6", "mean": 0.11, "tensor": [[0.15, 0.11, 0], [-0.02, 0.05, -0.06], [0.03, 0.02, 0.14]]}, {"site": "S", "mean": 2.77, "tensor": [[2.9, -0.12, -0.38], [0.15, 2.68, -0.08], [-0.49, 0.39, 2.72]]}, {"site": "F", "mean": -0.67, "tensor": [[-0.48, -0.24, -0.03], [-0.34, -1.18, -0.04], [0.09, 0.13, -0.35]]}]}, "ground_state": {"method": "r²SCAN+rVV10", "program": "dft", "energy_above_hull_meV_per_atom": 135, "magnetic_order": "none"}, "notes_on_the_results": {"notes": ["Light that passes straight through the layers has indices of 1.521 and 1.594, which differ by 0.073.", "The remaining notes are on the crystal's structure and ground state.", "Its volume ends 5% smaller than in the measured structure from which it began. The calculation leaves out thermal and zero-point expansion."]}, "run_times": {"this_property": ["HSE06 single point (42 atoms, 8 k-points): 34 s on 16 vCPUs (Intel Xeon).", "HSE06 DFPT permittivity and Born charges with their ground state (42 atoms, 8 k-points, further k-points of its own for the field's response): 2.6 min on 16 vCPUs (Intel Xeon).", "Together these used 50 vCPU-minutes."]}}